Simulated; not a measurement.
{"formula": "LiMoO2(AsO4)", "space_group": "Pna2_1", "property": "band gap", "method": {"name": "HSE06, without phonons or spin–orbit coupling, but for the values that name the coupling", "program": "dft"}, "notes": ["HSE06's band edges were sought on its k-mesh, at points where the ground state's bands lie at or near their edges, and where its own levels pointed to a narrower gap. So a place that symmetry doesn't fix is usually taken from those bands, and is only rough.", "Coordinates of k are in the reciprocal axes of the conventional cell."], "values": {"band_gap_eV": 4.1, "gap_type": "indirect", "valence_top_at": "Γ", "conduction_bottom_at": "near k = (0, 0.4, 0)", "least_direct_gap_eV": 4.13, "least_direct_gap_at": "Γ", "band_gap_with_spin_orbit_eV": 4.1}, "structure": {"cell": {"a": 9.387, "b": 4.915, "c": 8.906}, "sites": [["Li", "4a", 0.1218, 0.1035, 0], ["Mo", "4a", 0.1617, 0.1093, 0.3539], ["As", "4a", 0.0512, 0.4006, 0.6729], ["O", "4a", 0.0044, 0.7942, 0.3164], ["O", "4a", 0.0145, 0.2383, 0.5075], ["O", "4a", 0.0229, 0.2895, 0.179], ["O", "4a", 0.2334, 0.4438, 0.6798], ["O", "4a", 0.2458, 0.9049, 0.8556], ["O", "4a", 0.2503, 0.9203, 0.4827]], "relaxed_in": "r²SCAN", "starting_structure": "a measured one from the Crystallography Open Database"}, "ground_state": {"method": "r²SCAN", "program": "dft", "energy_above_hull_meV_per_atom": 18, "band_gap_eV": 2.88, "magnetic_order": "none"}, "notes_on_the_results": {"notes": ["Spin–orbit coupling doesn't change the gap in r²SCAN on this structure, and so is taken not to change HSE06's."], "on_the_method": {"known_error": "In our tests on 35 oxides of early transition metals to which it gave over 4 eV, HSE06's gap was always wider than the measured one, mostly an edge of absorption, by 1.0 eV on average."}}, "run_times": {"this_property": ["HSE06 single point with band energies (36 atoms, 45 k-points, bands at 7 k-points): 72 s on 16 vCPUs (AMD EPYC).", "r²SCAN+SOC single point with band energies (36 atoms, 24 k-points, with a search for the band edges over many further k-points): 2.6 min on 16 vCPUs (AMD EPYC).", "Together these used 61 vCPU-minutes.", "Of these, the runs added for a study of the band edges with spin–orbit coupling (methods run: r²SCAN+SOC) used 41 vCPU-minutes.", "A calculation may also rest on runs that weren't added for it."]}}